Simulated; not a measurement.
{"formula": "SrCaMgP2", "space_group": "Cmc2_1", "property": "band gap", "method": {"name": "HSE06, without phonons or spin–orbit coupling, but for the values that name the coupling", "program": "dft", "known_error": "In our tests on 150 semiconductors to which it gave 1 to 4 eV, HSE06 missed the measured gap by 0.3 eV on average, and was up to about 1 eV too narrow in ionic ones."}, "notes": ["HSE06's band edges were sought on its k-mesh, at points where the ground state's bands lie at or near their edges, and where its own levels pointed to a narrower gap. So a place that symmetry doesn't fix is usually taken from those bands, and is only rough.", "Coordinates of k are in the reciprocal axes of the conventional cell."], "values": {"band_gap_eV": 1.76, "gap_type": "indirect", "valence_top_at": "Γ", "conduction_bottom_at": "zone-boundary point k = (0, 1, 0)", "least_direct_gap_eV": 2.04, "least_direct_gap_at": "near k = (0, 0.67, 0)", "band_gap_with_spin_orbit_eV": 1.76}, "structure": {"cell": {"a": 4.263, "b": 16.576, "c": 6.967}, "sites": [["Sr", "4a", 0, 0.2002, 0], ["Ca", "4a", 0, 0.0303, 0.3127], ["Mg", "4a", 0, 0.4048, 0.1521], ["P", "4a", 0, 0.1683, 0.5574], ["P", "4a", 0, 0.4431, 0.5201]], "relaxed_in": "r²SCAN+rVV10", "starting_structure": "a calculated one from the Open Quantum Materials Database"}, "ground_state": {"method": "r²SCAN+rVV10", "program": "dft", "energy_above_hull_meV_per_atom": 0, "band_gap_eV": 1.41, "magnetic_order": "none"}, "notes_on_the_results": {"notes": ["Spin–orbit coupling doesn't change the gap in r²SCAN on this structure, and so is taken not to change HSE06's."]}, "run_times": {"this_property": ["HSE06 single point with band energies (10 atoms, 80 k-points, bands at 2 k-points): 35 s on 16 vCPUs (AMD EPYC).", "r²SCAN single point, 2 runs (10 atoms): 13 s (48 k-points) and 24 s (162 k-points) on 4 vCPUs (AMD EPYC).", "r²SCAN single point with band energies, 3 runs (10 atoms, 48 k-points): from 13 s (bands at 8 k-points) to 26 s (bands at 67 k-points) on 4 vCPUs (AMD EPYC), summing to 52 s.", "r²SCAN+SOC single point with band energies (10 atoms, 48 k-points, with a search for the band edges over many further k-points): 38 s on 16 vCPUs (AMD EPYC).", "Together these used 25 vCPU-minutes.", "Of these, the runs added for a study of the band edges with spin–orbit coupling (methods run: r²SCAN, r²SCAN+SOC) used 16 vCPU-minutes.", "A calculation may also rest on runs that weren't added for it."]}}